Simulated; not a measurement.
{"property": "hyperfine couplings of a paramagnetic defect, as ESR and ENDOR would see them", "host": "zinc-blende GaAs", "formula": "GaAs", "defect": "O on a site of As next to a vacancy of Ga", "symbol": "O_As–v_Ga", "charge": 0, "spin_S": "1", "method": "Every coupling is calculated by DFT, and not measured, in the plane-wave PAW program VASP 6.6.1 (a patched build), with the tensors as in Szász, Hornos, Marsman and Gali (Phys. Rev. B 88, 075202). Each is under its method's name: the screened hybrid HSE06; DD-PBE0, an unscreened hybrid with a share of 1/ε∞ = 0.086 of exact exchange (with ε∞ from r²SCAN in our DFT code); the meta-GGA r²SCAN; or the GGA PBEsol. With less exact exchange a trapped carrier tends to spread further. The cell has 216 sites, on r²SCAN's lattice from our DFT code, with one mean-value k-point, a cutoff of 400 eV and the PAW files As_GW, Ga_GW and O. The starting structure and the spin came from an earlier search over sites, shapes and spins, in r²SCAN and HSE06 in our DFT code. HSE06 relaxed it at that spin, aiming at forces under 0.05 eV/Å. Each method was then made self-consistent at that one structure and spin, from HSE06's orbitals. To show the one k-point's error, which is probably smaller in the hybrids, PBEsol was also run on a 2×2×2 Monkhorst–Pack mesh. The contact term includes VASP's perturbative term for the core's polarisation at O, which VASP finds with a GGA's potential in every method. It leaves out the frozen core's polarisation at As and Ga. No quadrupole coupling is given for Ga, as the field gradient there depends too much on the PAW file or on spin–orbit coupling. No zero-field splitting is given, since this method can't give one for spins on heavier atoms or on separate anions. The calculation is scalar-relativistic, with no spin–orbit coupling, and so has no g shift and no orbital term. It has no vibrations either. Nuclear spins, moments and abundances are from EasySpin's table, after Stone (IAEA INDC(NDS)-0658 and 0650).", "lab_check": "For nuclei other than transition-metal guests' own, the method passed its check against 73 measured couplings of 45 centres: HSE06's median error in a coupling's size was 7%, with 65 within 30%. DD-PBE0's was 7%, r²SCAN's 10% and PBEsol's 19%. HSE06's median error in 16 measured quadrupole couplings' sizes was 8%, and 58 of 71 centres had the point group of their source's model. Signs weren't checked, and many of the measured values were read from abstracts or from others' tables. Another 8 measured centres have no finished calculation.", "known_error": "In tests in HSE06 on a few centres, the largest coupling of the atom with the most spin changed by up to 7% in a cell twice as large (5 centres, in SiC, AlN, Si₃N₄ and HfO₂), by up to 3% with a higher cutoff and finer grids (9 centres), and by under 1% when relaxed further (10). In the first two of those tests, weaker couplings changed by up to 11% and 6%. All of those were at the Γ point. For five more centres in smaller cells of InGaZnO₄, In₂O₃ and ZnO, three of them at a mean-value point, the higher cutoff and finer grids changed none by over 4%. In narrower gaps the spin reaches further, and the errors are larger: for Se⁺ in Si, in PBEsol, 512 sites on a mesh changed the nearest Si's coupling by about 20%, and a weaker one by over a factor of two. Each PAW file was tested on a few small radicals or free ions, against all-electron X2C in PySCF in the same functional, with the coupling's operator by our own code. Each isotope below has VASP's error in a for the worst test with s-like spin, and for the worst with pure p or d spin, whose a comes from polarisation alone, where there was such a test. Those errors are percentages of the all-electron HSE06 value, and a positive one lies on the side away from zero. With p or d spin, much of r²SCAN's and PBEsol's difference from HSE06 in a is this error in the core's treatment, so b and the atoms' spins compare the functionals more fairly. The field gradients weren't tested in that way. Quadrupole couplings of B, Zn, Ga, Ge and In may be somewhat off. Searching 61 defects again, with three times the random moves, found a lower state at 7 of their 183 stable charges (4%).", "definitions": "Couplings are for H = S·A·I, with the state's whole spin S, and include the sign of the isotope's magnetic moment. The isotropic part a is the contact term. The axial part b is half of the dipolar principal value of largest size, so an axial tensor has a + 2b along its axis and a − b across it. At g = 2, 28.0 MHz splits a line by 1 mT. Vzz is the electric field gradient's principal value of largest size, and η is |Vxx − Vyy|/|Vzz|. In the methods other than HSE06, b and Vzz are from the principal values whose axes lie nearest to HSE06's. An atom's spin is the net spin, in electrons, of all the space that is nearer to it than to any other atom, so a vacancy's is shared among its neighbours. The parts by angular momentum are those within its PAW sphere, which misses much of a diffuse orbital and can take in some of a neighbour's. Places are in Å from the defect's middle. They and the axes are in the Cartesian frame of the primitive cell below. A small v is a vacancy.", "notes": ["Another state, with S = 0, was relaxed too, and in HSE06 lies 0.11 eV above this one.", "In PBEsol on the mesh a level is partly filled, or a filled one lies above an empty one, so there the state isn't a gapped ground state at this spin."], "structure_in_HSE06": {"in_words": "One O lies 0.59 Å from a 4-fold site of As, with 3 Ga at 2.00 Å. A 4-fold site of Ga is empty, 3.05 Å from the O.", "atoms_as_element_x_y_z_spin": ["O 0.88 -0.88 -0.88 0.00", "Ga -0.58 -1.84 -1.84 0.00", "Ga 1.84 0.58 -1.84 0.00", "Ga 1.85 -1.85 0.58 0.00", "As -2.19 2.19 -0.33 0.37", "As 0.37 2.24 2.22 0.41", "As -2.25 -0.37 2.22 0.41"]}, "spin_on_all_atoms_by_element": {"HSE06": {"As": 1.69, "Ga": 0.3, "O": 0.0}, "DD-PBE0": {"As": 1.66, "Ga": 0.34, "O": 0.01}, "r²SCAN": {"As": 1.69, "Ga": 0.3, "O": 0.0}, "PBEsol": {"As": 1.62, "Ga": 0.37, "O": 0.01}, "PBEsol on the mesh": {"As": 1.63, "Ga": 0.37, "O": 0.01}}, "isotopes": {"¹⁷O": {"I": "5/2", "γ/2π_MHz/T": -5.774, "Q_barn": -0.0256, "natural_abundance_percent": 0.038, "tests_on_radicals": {"with s-like spin": {"all_electron_a_in_HSE06_MHz": -275, "VASP's_error_percent": {"HSE06": 3, "r²SCAN": 15, "PBEsol": 6}}, "with pure p spin": {"all_electron_a_in_HSE06_MHz": -58.8, "VASP's_error_percent": {"HSE06": 5, "r²SCAN": 69, "PBEsol": 19}}, "VASP's_error_in_b_in_HSE06_percent": 2}}, "⁷⁵As": {"I": "3/2", "γ/2π_MHz/T": 7.315, "Q_barn": 0.314, "natural_abundance_percent": 100.0, "tests_on_radicals": {"with s-like spin": {"all_electron_a_in_HSE06_MHz": 1127, "VASP's_error_percent": {"HSE06": 2, "r²SCAN": -3, "PBEsol": 3}}, "with pure p spin": {"all_electron_a_in_HSE06_MHz": -25.0, "VASP's_error_percent": {"HSE06": 43, "r²SCAN": 218, "PBEsol": -30}}, "VASP's_error_in_b_in_HSE06_percent": 1}}, "⁶⁹Ga": {"I": "3/2", "γ/2π_MHz/T": 10.248, "Q_barn": 0.171, "natural_abundance_percent": 60.108, "tests_on_radicals": {"with s-like spin": {"all_electron_a_in_HSE06_MHz": 1783, "VASP's_error_percent": {"HSE06": 1, "r²SCAN": -4, "PBEsol": 1}}, "with pure p spin": {"all_electron_a_in_HSE06_MHz": -310, "VASP's_error_percent": {"HSE06": 6, "r²SCAN": 39, "PBEsol": 2}}, "VASP's_error_in_b_in_HSE06_percent": 3}}}, "about_the_shells": "No symmetry was imposed on the runs. The approximate point group has those of the crystal's operations that keep the nearby atoms within 0.07 Å (0.2 Å in a flexible network, if its bonds match), and the main spins and their couplings within 15%, in HSE06 or on a mesh if one was run. Spins and tensors are averaged over it, since the supercell and its k-point often have less symmetry than the defect. Where they split like nuclei by more than that, the group found is too low. A shell is the nuclei of one element that lie about as far from the defect's middle and whose principal values match within about 5% of the largest, by symmetry or by chance. Its values are their mean, and its place, neighbours and axis are those of one of them. Only the defect's own atoms, those with the most spin and the most strongly coupled are given, and none that lies nearly as close to the defect's image in the next cell. The values are for one frozen structure, whose spin can be gathered on fewer atoms than ESR finds. A real centre that hops or tunnels between like distortions shows their average, and one on another of the host's sites may differ.", "approximate_point_group": "Cs", "shells": [{"nucleus": "¹⁷O", "count": 1, "role": "the defect's own", "place_Å": "0.88 -0.88 -0.88", "from_the_nearest_atom_with_the_most_spin_Å": 4.43, "neighbours": "3 Ga at 2.00 Å", "spin_on_each_atom": {"HSE06": 0.003, "DD-PBE0": 0.005, "r²SCAN": 0.004, "PBEsol": 0.006, "PBEsol on the mesh": 0.006}, "spin_in_its_sphere_in_HSE06": {"p": 0.002}, "isotropic_a_MHz": {"HSE06": 0.19, "DD-PBE0": -0.07, "r²SCAN": -0.19, "PBEsol": -0.42, "PBEsol on the mesh": -0.23}, "core's_part_of_a_in_HSE06_MHz": 0.2, "axial_b_MHz": {"HSE06": 0.1, "DD-PBE0": 0.16, "r²SCAN": 0.15, "PBEsol": 0.24, "PBEsol on the mesh": 0.01}, "principal_values_in_HSE06_MHz": [0.38, 0.13, 0.06], "axis_of_b_in_HSE06": "0.68 -0.68 0.29", "quadrupole_coupling_eQVzz/h_MHz": {"HSE06": 7.56, "DD-PBE0": 7.37, "r²SCAN": 7.33, "PBEsol": 7.18, "PBEsol on the mesh": 7.14}, "η_in_HSE06": 0.02}, {"nucleus": "⁷⁵As", "count": 1, "place_Å": "-2.19 2.19 -0.33", "from_the_nearest_atom_with_the_most_spin_Å": 3.61, "neighbours": "3 Ga at 2.44 to 2.47 Å", "spin_on_each_atom": {"HSE06": 0.373, "DD-PBE0": 0.316, "r²SCAN": 0.331, "PBEsol": 0.217, "PBEsol on the mesh": 0.247}, "spin_in_its_sphere_in_HSE06": {"s": 0.026, "p": 0.185}, "isotropic_a_MHz": {"HSE06": 261, "DD-PBE0": 212, "r²SCAN": 236, "PBEsol": 153, "PBEsol on the mesh": 163}, "axial_b_MHz": {"HSE06": 59.6, "DD-PBE0": 48.7, "r²SCAN": 52.5, "PBEsol": 31.0, "PBEsol on the mesh": 36.5}, "principal_values_in_HSE06_MHz": [380, 203, 200], "axis_of_b_in_HSE06": "0.54 -0.54 0.64", "quadrupole_coupling_eQVzz/h_MHz": {"HSE06": 77.5, "DD-PBE0": 61.4, "r²SCAN": 61.2, "PBEsol": 36.9, "PBEsol on the mesh": 28.7}, "η_in_HSE06": 0.28}, {"nucleus": "⁷⁵As", "count": 2, "role": "the one with the most spin in HSE06", "place_Å": "0.37 2.24 2.22", "neighbours": "3 Ga at 2.44 to 2.46 Å", "spin_on_each_atom": {"HSE06": 0.415, "DD-PBE0": 0.351, "r²SCAN": 0.368, "PBEsol": 0.28, "PBEsol on the mesh": 0.279}, "spin_in_its_sphere_in_HSE06": {"s": 0.022, "p": 0.206}, "isotropic_a_MHz": {"HSE06": 211, "DD-PBE0": 165, "r²SCAN": 189, "PBEsol": 142, "PBEsol on the mesh": 145}, "axial_b_MHz": {"HSE06": 67.2, "DD-PBE0": 55.5, "r²SCAN": 59.5, "PBEsol": 42.7, "PBEsol on the mesh": 42.2}, "principal_values_in_HSE06_MHz": [345, 145, 142], "axis_of_b_in_HSE06": "0.62 0.57 0.55", "quadrupole_coupling_eQVzz/h_MHz": {"HSE06": 75.1, "DD-PBE0": 50.8, "r²SCAN": 52.7, "PBEsol": 26.1, "PBEsol on the mesh": 31.5}, "η_in_HSE06": 0.28}, {"nucleus": "⁷⁵As", "count": 2, "place_Å": "3.33 2.28 5.09", "from_the_nearest_atom_with_the_most_spin_Å": 4.13, "neighbours": "4 Ga at 2.45 to 2.48 Å", "spin_on_each_atom": {"HSE06": 0.038, "DD-PBE0": 0.039, "r²SCAN": 0.04, "PBEsol": 0.036, "PBEsol on the mesh": 0.037}, "spin_in_its_sphere_in_HSE06": {"s": 0.002, "p": 0.021}, "isotropic_a_MHz": {"HSE06": 13.4, "DD-PBE0": 11.1, "r²SCAN": 14.9, "PBEsol": 10.4, "PBEsol on the mesh": 8.68}, "axial_b_MHz": {"HSE06": 7.33, "DD-PBE0": 7.29, "r²SCAN": 7.6, "PBEsol": 6.31, "PBEsol on the mesh": 6.4}, "principal_values_in_HSE06_MHz": [28.1, 6.39, 5.84], "axis_of_b_in_HSE06": "0.64 0.46 0.61", "quadrupole_coupling_eQVzz/h_MHz": {"HSE06": 15.7, "DD-PBE0": 14.2, "r²SCAN": 14.4, "PBEsol": 10.9, "PBEsol on the mesh": 11.9}, "η_in_HSE06": 0.44}, {"nucleus": "⁷⁵As", "count": 2, "place_Å": "-5.10 -3.34 2.28", "from_the_nearest_atom_with_the_most_spin_Å": 4.11, "neighbours": "4 Ga at 2.45 to 2.48 Å", "spin_on_each_atom": {"HSE06": 0.042, "DD-PBE0": 0.043, "r²SCAN": 0.044, "PBEsol": 0.043, "PBEsol on the mesh": 0.037}, "spin_in_its_sphere_in_HSE06": {"s": 0.001, "p": 0.025}, "isotropic_a_MHz": {"HSE06": 8.18, "DD-PBE0": 6.0, "r²SCAN": 10.4, "PBEsol": 7.2, "PBEsol on the mesh": 8.47}, "axial_b_MHz": {"HSE06": 8.5, "DD-PBE0": 8.53, "r²SCAN": 8.74, "PBEsol": 7.72, "PBEsol on the mesh": 6.37}, "principal_values_in_HSE06_MHz": [25.2, -0.6, -0.03], "axis_of_b_in_HSE06": "0.68 0.66 -0.32", "quadrupole_coupling_eQVzz/h_MHz": {"HSE06": 16.8, "DD-PBE0": 15.2, "r²SCAN": 15.4, "PBEsol": 11.2, "PBEsol on the mesh": 10.9}, "η_in_HSE06": 0.35}, {"nucleus": "⁶⁹Ga", "count": 2, "place_Å": "-0.90 3.71 3.70", "from_the_nearest_atom_with_the_most_spin_Å": 2.44, "neighbours": "4 As at 2.44 to 2.47 Å", "spin_on_each_atom": {"HSE06": 0.01, "DD-PBE0": 0.012, "r²SCAN": 0.009, "PBEsol": 0.013, "PBEsol on the mesh": 0.012}, "spin_in_its_sphere_in_HSE06": {"s": -0.003, "p": 0.002, "d": 0.007}, "isotropic_a_MHz": {"HSE06": -22.9, "DD-PBE0": -16.6, "r²SCAN": -17.7, "PBEsol": -10.0, "PBEsol on the mesh": -9.17}, "axial_b_MHz": {"HSE06": 1.54, "DD-PBE0": 1.52, "r²SCAN": 1.39, "PBEsol": 1.41, "PBEsol on the mesh": 1.12}, "principal_values_in_HSE06_MHz": [-25.1, -23.7, -19.8], "axis_of_b_in_HSE06": "-0.39 0.69 0.62"}, {"nucleus": "⁷⁵As", "count": 2, "place_Å": "-5.08 2.28 -3.33", "from_the_nearest_atom_with_the_most_spin_Å": 6.77, "neighbours": "4 Ga at 2.45 to 2.49 Å", "spin_on_each_atom": {"HSE06": 0.03, "DD-PBE0": 0.029, "r²SCAN": 0.03, "PBEsol": 0.022, "PBEsol on the mesh": 0.034}, "spin_in_its_sphere_in_HSE06": {"s": 0.001, "p": 0.016}, "isotropic_a_MHz": {"HSE06": 13.1, "DD-PBE0": 11.0, "r²SCAN": 13.9, "PBEsol": 9.07, "PBEsol on the mesh": 8.17}, "axial_b_MHz": {"HSE06": 5.76, "DD-PBE0": 5.25, "r²SCAN": 5.58, "PBEsol": 3.59, "PBEsol on the mesh": 5.92}, "principal_values_in_HSE06_MHz": [24.6, 7.64, 7.02], "axis_of_b_in_HSE06": "0.63 -0.39 0.68", "quadrupole_coupling_eQVzz/h_MHz": {"HSE06": 18.6, "DD-PBE0": 17.4, "r²SCAN": 17.2, "PBEsol": 12.5, "PBEsol on the mesh": 11.7}, "η_in_HSE06": 0.18}, {"nucleus": "⁷⁵As", "count": 2, "place_Å": "-5.13 -0.52 5.12", "from_the_nearest_atom_with_the_most_spin_Å": 4.09, "neighbours": "4 Ga at 2.45 to 2.47 Å", "spin_on_each_atom": {"HSE06": 0.035, "DD-PBE0": 0.038, "r²SCAN": 0.039, "PBEsol": 0.038, "PBEsol on the mesh": 0.035}, "spin_in_its_sphere_in_HSE06": {"s": 0.001, "p": 0.021}, "isotropic_a_MHz": {"HSE06": 7.31, "DD-PBE0": 5.49, "r²SCAN": 9.07, "PBEsol": 6.14, "PBEsol on the mesh": 6.88}, "axial_b_MHz": {"HSE06": 7.13, "DD-PBE0": 7.5, "r²SCAN": 7.65, "PBEsol": 6.88, "PBEsol on the mesh": 6.21}, "principal_values_in_HSE06_MHz": [21.6, 0.31, 0.05], "axis_of_b_in_HSE06": "0.69 0.41 -0.60", "quadrupole_coupling_eQVzz/h_MHz": {"HSE06": 9.23, "DD-PBE0": 8.82, "r²SCAN": 8.95, "PBEsol": 6.76, "PBEsol on the mesh": 6.0}, "η_in_HSE06": 0.85}], "agreement_between_methods": {"about": "Each is against HSE06. The overlap is 1 − Σ|s − s′|/Σ(|s| + |s′|) over all atoms, and is 1 where their spins are the same. The counts and the mean are over the shells above that have a principal value of 5 MHz or more in HSE06, and the mean is of the changes' sizes, in the principal value whose axis lies nearest to that of HSE06's largest.", "DD-PBE0": {"overlap_of_the_atoms'_spins": 0.9, "shells_with_the_same_sign_of_a": "7 of 7", "same_strongest_shell": true, "mean_change_in_the_largest_principal_value_percent": 14}, "r²SCAN": {"overlap_of_the_atoms'_spins": 0.92, "shells_with_the_same_sign_of_a": "7 of 7", "same_strongest_shell": true, "mean_change_in_the_largest_principal_value_percent": 11}, "PBEsol": {"overlap_of_the_atoms'_spins": 0.76, "shells_with_the_same_sign_of_a": "7 of 7", "same_strongest_shell": false, "mean_change_in_the_largest_principal_value_percent": 29}}, "host_crystal": {"space_group": "F-43m", "primitive_cell_Å": ["2.8340 -2.8341 0.0000", "-2.8340 0.0000 -2.8340", "2.8340 2.8341 0.0000"], "supercell_matrix": [[3, 6, 3], [3, 0, 3], [3, 0, -3]], "nearest_image_Å": 17}, "run_times": ["a rough start in PBEsol or PBEsol+U, an HSE06 relaxation, and the couplings in HSE06 and then in the three other methods, and in PBEsol on a mesh, in VASP (215 atoms): 12,166 s on 32 vCPUs (AMD EPYC).", "a rough start in PBEsol or PBEsol+U and an HSE06 relaxation of the other state, in VASP (215 atoms): 5,036 s on 32 vCPUs (AMD EPYC)."]}